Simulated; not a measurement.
{"step": "SiSiSi* → Si2* + Si*", "face": "Ir(211)", "about": "Part of a survey of atoms and small clusters of C, B, Si and P, some with N or O, which a precursor or co-reactant might leave in the thermal atomic layer deposition of Ir on itself. The slab was cut from the crystal at rev-vdW-DF2's lattice (a = 3.859 Å), and is 8.5 Å thick, with its lowest 50% of atoms held. It has (111) terraces three atoms wide, between (100) steps. In rev-vdW-DF2's tests of this slab with Cl, CO and an adatom, a finer k-mesh than the energies' moved an energy of adsorption by up to 0.008 eV (0.4%), a wider cell (where the site was the same) by 0.009 eV (0.5%), and more held layers by 0.02 eV (1.2%), where the percentages are of those energies' mean size.", "method": "Plane-wave PAW DFT in our DFT code. rev-vdW-DF2 made the structures and vibrations, from starts that learned potentials proposed, and r²SCAN+rVV10, optB88-vdW and RPBE are single points on those structures. optB88-vdW is close kin to rev-vdW-DF2, so their agreement shows little, and RPBE has no dispersion, so it binds large fragments too weakly. A star marks what is adsorbed. Each fragment is alone in its cell on a clean face, where a film that grows is crowded and rough. Energies are electronic, with no zero-point energy unless they say so. The slab is Ir72, with its lowest 36 atoms held, in a cell of 1.09 nm² by 22.5 Å, with a dipole correction. Its k-mesh is 2×2 shifted for structures and 3×3 shifted for energies, which are extrapolated from a Gaussian smearing of 0.2 eV. Each energy had a search for lower electronic states. rev-vdW-DF2's also tested for a magnet, and the other methods have spin only where it found one. Wavenumbers are with the slab held still, so by the reduced mass the stretch of a bond to one of its atoms is too low, by up to about half where that atom is much the lighter. Reactants and products are each at their lowest found, and apart, from runs that aren't among those timed here. Atoms count as bonded within 1.22 times the sum of their covalent radii plus 0.1 Å, and hollows of different stacking aren't told apart.", "search": "The learned potential PET-MAD began 18 scans and 40 guesses with the bonds half made, and refined the lowest, which it also tried at 24 other places. Another learned potential climbed from 32 copies of the lowest tops. DFT tried 1 of the lowest paths, and a lower one may exist. Moves between sites and conformers are taken to be faster than the step. One calculator jumped between all these structures, which is the likely cause of any warning on its trajectory's energy.", "known_errors": ["Against 15 barriers of small molecules on Ru, Rh, Ir and NiAl, derived from measurements (three are those of functionals that match molecular beams, one of them RPBE), the mean absolute error was 0.41 eV (46% of the mean size) in rev-vdW-DF2, 0.50 (55%) in r²SCAN+rVV10, 0.35 (39%) in optB88-vdW and 0.16 (18%) in RPBE. On average rev-vdW-DF2 put the 7 from the gas 0.56 eV (77%) too low, the 5 splittings on the surface 0.29 eV (31%) too low and the 3 recombinations 0.28 eV (22%) too high. In rev-vdW-DF2, 29 differences between them of over 0.2 eV (0.87 on average) were 58% off, and 86% had the right sign. So rev-vdW-DF2 missed our pass mark (0.2 eV and 25%, with differences under 50% off and 85% right in sign). RPBE met it. Trends between faces are barely tested. No measured case had a halogen, a precursor or a large ligand, or was on Mo or a silicide.", "No measured case had B, Si, P, a bare cluster or a C–C scission, and the error in an energy of formation grows with each atom.", "A random 162 steps were searched again on PET-MAD alone, about three times as hard and from another seed. In rev-vdW-DF2 its top was over 0.1 eV lower (about 14% of a typical barrier) in 24, and that much higher in 11. Only 10 of the lower ones were converged saddles that lead to the products, and those were at most 0.5 eV lower.", "As a test of the program alone, VASP made r²SCAN+rVV10 single points on the same structures for 1099 steps of smaller fragments without spin. Its barriers differed from our DFT code's by a mean 0.004 eV (0.6% of their mean size), and by at most 0.03."], "outcome": "The top is a saddle that was converged on DFT's forces, with a negative curvature along its mode. DFT relaxations from its two sides gave the structures before and after it. Those could stop at 0.05 eV/Å, so either may be a shelf and no true minimum.", "top_above_the_reactants_eV": {"rev-vdW-DF2": 0.51, "r²SCAN+rVV10": 0.66, "optB88-vdW": 0.42, "RPBE": 0.56, "range": "0.24 eV, 45% of their mean size (0.24 eV without RPBE)"}, "reaction_energy_eV": {"rev-vdW-DF2": 0.5, "r²SCAN+rVV10": 0.48, "optB88-vdW": 0.43, "RPBE": 0.54, "range": "0.11 eV, 23% of their mean size (0.07 eV without RPBE)", "signs": "agree"}, "rates": {"about": "By transition-state theory, at kT/h over the highest in free energy of the top and the two sides, with no tunnelling, diffusion or count of equivalent paths. Where two fragments meet, a constant is per site, and is to be multiplied by both coverages. The adsorbate's atoms vibrate harmonically on a rigid slab, with imaginary modes and those under 50 cm⁻¹ raised to that, which understates the entropy of what is loosely bound.", "°C": [200, 300, 400], "forward": {"rev-vdW-DF2_zero_point_change_to_the_top_eV": -0.01, "rev-vdW-DF2_prefactor_over_the_top_at_300_°C_per_s": "5.3e+12", "log10_rate_constant_per_s": {"rev-vdW-DF2": [7.4, 8.4, 9.0], "r²SCAN+rVV10": [5.8, 7.1, 7.9], "optB88-vdW": [8.4, 9.1, 9.7], "RPBE": [6.8, 7.9, 8.6], "range": [2.6, 2.0, 1.8], "range_without_RPBE": [2.6, 2.0, 1.8]}}, "backward": {"rev-vdW-DF2_zero_point_change_to_the_top_eV": -0.02, "rev-vdW-DF2_prefactor_over_the_top_at_300_°C_per_s": "4.7e+12", "log10_rate_constant_per_s": {"rev-vdW-DF2": [12.8, 12.8, 12.8], "r²SCAN+rVV10": [11.0, 11.3, 11.5], "optB88-vdW": [12.9, 12.9, 12.9], "RPBE": [12.5, 12.6, 12.6], "range": [1.9, 1.6, 1.4], "range_without_RPBE": [1.9, 1.6, 1.4]}}}, "in_rev-vdW-DF2": {"apart": {"SiSiSi*": "Si to 5 Ir (×3)", "Si*": "Si to 5 Ir", "Si2*": "Si to 3 Ir; Si to 4 Ir"}, "along_the_path": {"before": {"eV_against_the_top_on_the_structures_mesh": -0.53, "parting_Si1–Si2_Å": 2.89, "bonded": "Si to 5 Ir (×3)"}, "top": {"eV_against_the_top_on_the_structures_mesh": 0.0, "parting_Si1–Si2_Å": 3.73, "bonded": "Si to 4 Ir; Si to 5 Ir (×2)"}, "after": {"eV_against_the_top_on_the_structures_mesh": -0.07, "parting_Si1–Si2_Å": 4.1, "bonded": "Si to 4 Ir; Si to 5 Ir (×2)"}}, "at_the_top": {"bonds_to_the_slab_Å": {"Si1–Ir(s)": [2.31, 2.48, 2.66, 2.85], "Si2–Ir(s)": [2.41, 2.49, 2.51, 2.56, 2.6], "Si3–Ir(s)": [2.39, 2.49, 2.52, 2.56, 2.64]}, "bader_charge_e": 2.32, "bader_charges_e": {"Si1": 0.8, "Si2": 0.75, "Si3": 0.77}, "work_function_eV": {"clean": 5.53, "with_it": 5.39}, "d_band_centre_of_the_bonded_atoms_when_clean_eV": -2.13, "largest_move_of_a_slab_atom_Å": 0.17, "wavenumbers_cm-1": "108i 177 195 213 224 241 288 298 343", "structure_Å": "Si1 0.00 0.00 0.74; Si2 -3.19 1.93 0.58; Si3 -5.50 3.80 0.58; Ir(s) 0.01 -0.51 -1.51; Ir(s) 0.33 2.08 -0.57; Ir(s) 2.47 0.37 -0.63; Ir(s) -1.38 -2.16 0.05; Ir(s) -4.22 3.00 -1.44; Ir(s) -2.10 1.24 -1.46; Ir(s) -1.78 3.80 -0.56; Ir(s) -5.62 1.29 0.08; Ir(s) -3.53 -0.48 0.05; Ir(s) -6.37 4.76 -1.42; Ir(s) -3.92 5.57 -0.56; Ir(s) -7.78 2.96 0.04"}}, "doubts": ["Some of these results are doubtful; see the notes after them."], "notes_on_the_results": {"doubts": ["SiSiSi* has Si and Si 2.89 Å apart, well beyond a single bond, so they're neighbours with at most a weak bond, and parting them may be no more than a hop."]}, "run_times": ["a search for a fragment's poses with the learned potential PET-MAD (75 atoms): 639 s on 16 vCPUs (Intel Xeon).", "a search for a step's saddles with the learned potential PET-MAD (75 atoms): 375 s on 16 vCPUs (Intel Xeon).", "rev-vdW-DF2 search for a saddle and its ends in our DFT code, with the learned potential PET-MAD choosing the steps (75 atoms): 405 s on 16 vCPUs (Intel Xeon).", "rev-vdW-DF2 relaxation of a slab in our DFT code (72 atoms): 37 s on 16 vCPUs (AMD EPYC).", "rev-vdW-DF2 single point on a slab in our DFT code, with a search for lower electronic states, 3 runs (72 to 75 atoms): 26 to 714 s each on 16 vCPUs (AMD EPYC, Intel Xeon).", "r²SCAN+rVV10 single point on a slab in our DFT code, with a search for lower electronic states, 2 runs (72 to 75 atoms): 165 to 305 s each on 16 vCPUs (AMD EPYC, Intel Xeon).", "optB88-vdW single point on a slab in our DFT code, with a search for lower electronic states, 2 runs (72 to 75 atoms): 40 to 49 s each on 16 vCPUs (AMD EPYC).", "RPBE single point on a slab in our DFT code, with a search for lower electronic states, 2 runs (72 to 75 atoms): 38 to 47 s each on 16 vCPUs (AMD EPYC, Intel Xeon).", "searches for saddles and their ends with a learned potential, and not DFT (75 atoms): 40 s on one shared H100.", "rev-vdW-DF2 force constants of an adsorbate by finite differences in our DFT code (75 atoms): 764 s on 16 vCPUs (Intel Xeon)."]}